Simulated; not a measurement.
{"formula": "Li8Mn4O11", "space_group": "P1", "property": "magnetic ground state among collinear orders", "method": {"name": "r²SCAN+U (U = 1.7 eV on Mn)", "program": "dft", "known_error": "On oxides and halides with a U in our tests, it told rightly whether a magnet has a net moment or is an antiferromagnet in 158 of 184, missed measured ordered moments by 0.3 μB on average, and gave an order to 10 of 11 that really have none. Its competing phases and elements may have used any of our builds. Put on one zero, their energies agreed within 0.13 meV per atom in nine of ten, but about one magnetic run in fifty ended in another state."}, "notes": ["The moments are spins alone, and a site's is that within a sphere whose radius is about 0.4 of its atom's shortest bond.", "A label such as Mn1 counts that element's sites, in the structure's order.", "In our tests on oxides, the gap in r²SCAN with a U missed measured ones by 0.5 eV on average, and was about as often too wide as too narrow."], "caution": "Some of these results are doubtful; see the notes after them.", "structure": {"cell": {"a": 4.948, "b": 5.027, "c": 8.575, "alpha": 73.48, "beta": 84.38, "gamma": 80.36}, "sites": [["Li", "1a", 0, 0, 0], ["Li", "1a", 0.0043, 0.7239, 0.3165], ["Li", "1a", 0.2631, 0.4739, 0.08], ["Li", "1a", 0.4922, 0.8927, 0.143], ["Li", "1a", 0.5028, 0.5492, 0.4845], ["Li", "1a", 0.5487, 0.1967, 0.8071], ["Li", "1a", 0.7574, 0.971, 0.5628], ["Li", "1a", 0.9869, 0.4112, 0.6165], ["Mn", "1a", 0.2561, 0.8168, 0.7297], ["Mn", "1a", 0.2609, 0.1393, 0.3986], ["Mn", "1a", 0.7445, 0.6309, 0.8997], ["Mn", "1a", 0.7597, 0.2988, 0.2299], ["O", "1a", 0.118, 0.101, 0.2027], ["O", "1a", 0.1495, 0.788, 0.5249], ["O", "1a", 0.3649, 0.8496, 0.9271], ["O", "1a", 0.3616, 0.1874, 0.5923], ["O", "1a", 0.4021, 0.4759, 0.2782], ["O", "1a", 0.6174, 0.9637, 0.3478], ["O", "1a", 0.6158, 0.5869, 0.7071], ["O", "1a", 0.6552, 0.2716, 0.0266], ["O", "1a", 0.8685, 0.6427, 0.1016], ["O", "1a", 0.8909, 0.9637, 0.7819], ["O", "1a", 0.8995, 0.3398, 0.4203]], "relaxed_in": "r²SCAN+U (U = 1.7 eV on Mn)", "starting_structure": "a calculated one from the Open Quantum Materials Database"}, "values": {"magnetic_order": "antiferromagnetic", "kind_of_order_is_decided_in_this_method": true, "net_moment_μB_per_formula_unit": 0.0, "site_moments_μB": {"Mn1": [3.13, -3.13], "Mn2": [2.59, -2.59], "Mn3": [3.14, -3.14], "Mn4": [2.61, -2.61], "O3": [0.1, -0.1], "O4": [0.08, -0.08]}, "list_of_orders": [{"order": "the ground state's order (spins opposed in all of the Mn1–Mn3 pairs at 2.83 Å, all of the Mn1–Mn2 pairs at 2.85 Å, none of the Mn2–Mn4 pairs at 2.86 Å and none of the Mn1–Mn3 pairs at 4.93 Å)", "energy_meV_per_magnetic_atom": -51}, {"order": "spins opposed in all of the Mn1–Mn3 pairs at 2.83 Å, all of the Mn1–Mn2 pairs at 2.85 Å, none of the Mn2–Mn4 pairs at 2.86 Å and all of the Mn1–Mn3 pairs at 4.93 Å", "energy_meV_per_magnetic_atom": -51}, {"order": "spins opposed in all of the Mn1–Mn3 pairs at 2.83 Å, all of the Mn1–Mn2 pairs at 2.85 Å, all of the Mn2–Mn4 pairs at 2.86 Å and none of the Mn1–Mn3 pairs at 4.93 Å", "energy_meV_per_magnetic_atom": -49}, {"order": "parallel spins", "energy_meV_per_magnetic_atom": 0}]}, "ground_state": {"method": "r²SCAN+U", "program": "dft", "energy_above_hull_meV_per_atom": 13}, "notes_on_the_results": {"notes": ["By their coarse meshes of k-points, the list's energies can be several meV off.", "Spins are opposed in all of the Mn1–Mn3 pairs at 2.83 Å and in all of the Mn1–Mn2 pairs at 2.84 Å. The spins form (0 1 −2) layers 1.4 Å apart, two up and two down.", "This is the lowest state found from 36 collinear starts. The list's distances and energies, per Mn, are from rougher runs with fewer k-points, on the structure relaxed from parallel spins. With the two compared states relaxed and with the full k-points, this state lies 58 meV per Mn below parallel spins. The list leaves out further states, from −48 up.", "The electrons with a U may settle in several states, and this is the lowest that a search found in this cell."]}}